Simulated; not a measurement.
{"material": "Ca₀.₅Pb₀.₅HfO₃/Y₀.₅Bi₀.₅Sc₀.₇₅Lu₀.₂₅O₃ on Y₀.₅Bi₀.₅Sc₀.₇₅Lu₀.₂₅O₃(001)", "family": "junctions of perovskite oxides", "design": {"substrate": "Y0.5Bi0.5Sc0.75Lu0.25O3", "face": "001", "first": "Ca0.5Pb0.5HfO3", "second": "Y0.5Bi0.5Sc0.75Lu0.25O3"}, "junction": "Ca₀.₅Pb₀.₅HfO₃/Y₀.₅Bi₀.₅Sc₀.₇₅Lu₀.₂₅O₃ on Y₀.₅Bi₀.₅Sc₀.₇₅Lu₀.₂₅O₃(001)", "structure": "perovskite", "substrate": "Y₀.₅Bi₀.₅Sc₀.₇₅Lu₀.₂₅O₃", "face": "(001)", "method": {"program": "dft", "version": "0.2.0 for most permittivities and relaxations of superlattices", "settings": "PAW at 520 eV. Each layer is relaxed in r²SCAN as a strained bulk crystal. Its band edges are those of a dielectric-dependent hybrid, which is PBE0 with its share of exact exchange set once to the inverse of the layer's electronic permittivity in r²SCAN. r²SCAN adds the shifts from a finer k-mesh and from spin–orbit coupling. The potentials at the atoms of an r²SCAN superlattice line up the two layers, whose middles are held while the interfaces relax, and the barriers are the mean of its two interfaces'."}, "check_against_measurements": {"summary": "The barrier for holes was compared with five measured junctions (Schafranek et al., 2011; Treske et al., 2015; Baniecki et al., 2017; Kim et al., 2019; Hoffmann et al., 2026), which are too few for a verdict. Two of the five are photoemission values that their authors think 0.3 and 0.4 eV too small, and two more junctions were left out since laboratories disagree. Its mean error was 0.58 eV in a value, more than the measured values' mean size of 0.34 eV, and 0.43 eV in a change between two junctions, which beats predicting no change (0.73 eV) only through one of the five. Two barriers calculated as 1.1 eV were measured as 0.16 and 0.30 eV, and one calculated as −0.54 eV as 0.15 eV. HSE06, which hadn't been chosen beforehand, did better on the same five, with 0.37 eV in a value and 0.16 eV in a change. The barrier for electrons did worse than predicting no change, with a mean error of 1.2 eV on six junctions, whose values were derived from valence offsets and gaps, or from tunnelling fits that their authors call underestimates (Kim et al., 2017 and 2019; Cho et al., 2021). Alloys and the gaps are unchecked.", "properties": {"barrier for holes": {"bar": "missed, with too few cases, an error in a change of 0.43 eV, against a bar of 0.35 and 0.73 for predicting no change, and an error in a value of 0.58 eV, against a bar of 0.17", "least_change_taken_as_resolved": "0.75 eV"}}, "failed": {"barrier for electrons": "an error in a change of 0.83 eV, against a bar of 0.13 and 0.27 for predicting no change"}}, "warnings": "An alloy is one small ordered cell, the interfaces are undoped, and the atoms don't vibrate. Whether a layer could be grown, or would relax its strain, separate or take another structure, is untested. Each bulk layer keeps a centre of inversion, so a ferroelectric is calculated unpolarised. The superlattice's free planes can polarise. In five junctions with a titanate, barring their moves in the plane changed the r²SCAN line-up by up to 0.05 eV. Relaxed in the DFT code's r²SCAN, eleven alloys' lattice constants lay from 0.1% below to 0.8% above the interpolated ones, so an alloy's strains can be out by that much. Two B cations in equal amounts are in rock-salt order, whose gap may be far from a random alloy's. The layers share an AO plane at one interface and a BO₂ plane at the other, and the barriers are the mean of the two. Those planes leave no charge even where the cations' valences differ, so any electron gas is left out.", "definitions": "The barrier for electrons is the second layer's conduction edge less the first's, and that for holes is the first's valence edge less the second's. Of the four methods, the last is the result, and the only one that the check against measurements speaks of. The substrate only sets the lattice in the plane. Strain is positive under tension, against a lattice that in an alloy is interpolated linearly between calculated ones.", "barriers_from_the_first_layer_into_the_second_eV": {"r²SCAN": {"electrons": -0.092, "holes": 0.083}, "HSE06": {"electrons": 0.004, "holes": 0.158}, "dielectric-dependent hybrid": {"electrons": -0.022, "holes": 0.121}, "that hybrid with spin–orbit coupling": {"electrons": -0.301, "holes": 0.117}}, "calculated_alignment": "staggered (type II)", "layers": [{"material": "Ca₀.₅Pb₀.₅HfO₃", "is_an_ordered_model_of_an_alloy": true, "strains_along_the_cell_vectors_in_the_plane_percent": [-0.8, -0.8], "principal_strains_in_the_plane_percent": [-0.8, -0.8], "strain_along_the_growth_percent": 0.68, "mean_bonds_A": {"Hf–O": 2.081}, "mean_B_O_B_angles_degrees": {"in the plane": 151.7, "across the plane": 152.9}, "electronic_permittivity_r2scan": 4.86, "share_of_exact_exchange": 0.206, "orbitals_of_the_edges_r2scan": {"valence": {"O 2p": 0.738, "Pb 6s": 0.252}, "conduction": {"O 2s": 0.116, "O 2p": 0.119, "Hf 5s": 0.006, "Hf 6s": 0.02, "Hf 5d": 0.121, "Ca 4s": 0.082, "Pb 6p": 0.529}}, "gap_eV": {"r²SCAN": 3.766, "HSE06": 4.366, "dielectric-dependent hybrid": 4.748, "that hybrid with spin–orbit coupling": 4.369}, "structure_before_relaxing_A": {"symbols": ["O", "O", "O", "O", "O", "O", "O", "O", "O", "O", "O", "O", "Hf", "Hf", "Hf", "Hf", "Ca", "Pb", "Ca", "Pb"], "cell": [[5.681, 0.0, 0.0], [0.0, 5.681, 0.0], [0.0, 0.0, 8.139289]], "positions": [[1.278225, 1.562275, -0.203462], [4.118725, 1.278225, 0.203462], [1.562275, 4.402775, -0.203462], [4.402775, 4.118725, 0.203462], [0.284078, 0.0, 2.034822], [2.556422, 2.8405, 2.034822], [1.278225, 1.562275, 4.273107], [4.118725, 1.278225, 3.866182], [1.562275, 4.402775, 4.273107], [4.402775, 4.118725, 3.866182], [-0.284078, 0.0, 6.104467], [3.124578, 2.8405, 6.104467], [0.0, 0.0, 0.0], [2.8405, 2.8405, 0.0], [0.0, 0.0, 4.069644], [2.8405, 2.8405, 4.069644], [2.8405, 0.0, 2.034822], [0.0, 2.8405, 2.034822], [2.8405, 0.0, 6.104467], [0.0, 2.8405, 6.104467]]}, "structure_after_relaxing_A": {"symbols": ["O", "O", "O", "O", "O", "O", "O", "O", "O", "O", "O", "O", "Hf", "Hf", "Hf", "Hf", "Ca", "Pb", "Ca", "Pb"], "cell": [[5.681, 0.0, 0.0], [0.0, 5.681, 0.0], [0.0, 0.0, 8.155438]], "positions": [[1.19276, 1.646947, 7.838966], [3.972857, 1.136549, 0.392556], [1.708143, 4.544451, 7.762882], [4.48824, 4.034053, 0.316472], [0.517671, -0.002242, 2.03886], [2.437692, 3.070713, 2.03886], [1.19276, 1.646947, 4.394191], [3.972857, 1.136549, 3.685163], [1.708143, 4.544451, 4.470275], [4.48824, 4.034053, 3.761247], [5.163329, 0.002242, 6.116579], [3.243308, 2.610287, 6.116579], [0.0, -0.0, -0.0], [2.8405, 2.8405, -0.0], [0.0, -0.0, 4.077719], [2.8405, 2.8405, 4.077719], [2.873451, -0.207574, 2.03886], [-0.041729, 2.714184, 2.03886], [2.807549, 0.207574, 6.116579], [0.041729, 2.966816, 6.116579]]}}, {"material": "Y₀.₅Bi₀.₅Sc₀.₇₅Lu₀.₂₅O₃", "is_an_ordered_model_of_an_alloy": true, "strains_along_the_cell_vectors_in_the_plane_percent": [0.0, 0.0], "principal_strains_in_the_plane_percent": [0.0, 0.0], "strain_along_the_growth_percent": 0.14, "mean_bonds_A": {"Sc–O": 2.121, "Lu–O": 2.191}, "mean_B_O_B_angles_degrees": {"in the plane": 141.0, "across the plane": 138.2}, "electronic_permittivity_r2scan": 5.07, "share_of_exact_exchange": 0.197, "orbitals_of_the_edges_r2scan": {"valence": {"O 2p": 0.808, "Lu 4f": 0.02, "Bi 6s": 0.165}, "conduction": {"O 2s": 0.076, "O 2p": 0.129, "Sc 4s": 0.01, "Sc 3d": 0.284, "Lu 5d": 0.021, "Y 4d": 0.066, "Bi 6p": 0.405}}, "gap_eV": {"r²SCAN": 3.758, "HSE06": 4.528, "dielectric-dependent hybrid": 4.847, "that hybrid with spin–orbit coupling": 4.186}, "structure_before_relaxing_A": {"symbols": ["O", "O", "O", "O", "O", "O", "O", "O", "O", "O", "O", "O", "Sc", "Sc", "Sc", "Lu", "Y", "Bi", "Y", "Bi"], "cell": [[5.681, 0.0, 0.0], [0.0, 5.681, 0.0], [0.0, 0.0, 8.035]], "positions": [[1.278225, 1.562275, -0.200854], [4.118725, 1.278225, 0.200854], [1.562275, 4.402775, -0.200854], [4.402775, 4.118725, 0.200854], [0.28408, 0.0, 2.00875], [2.55642, 2.8405, 2.00875], [1.278225, 1.562275, 4.218354], [4.118725, 1.278225, 3.816646], [1.562275, 4.402775, 4.218354], [4.402775, 4.118725, 3.816646], [-0.28408, 0.0, 6.02625], [3.12458, 2.8405, 6.02625], [0.0, 0.0, 0.0], [2.8405, 2.8405, 0.0], [0.0, 0.0, 4.0175], [2.8405, 2.8405, 4.0175], [2.8405, 0.0, 2.00875], [0.0, 2.8405, 2.00875], [2.8405, 0.0, 6.02625], [0.0, 2.8405, 6.02625]]}, "structure_after_relaxing_A": {"symbols": ["O", "O", "O", "O", "O", "O", "O", "O", "O", "O", "O", "O", "Sc", "Sc", "Sc", "Lu", "Y", "Bi", "Y", "Bi"], "cell": [[5.681, 0.0, 0.0], [0.0, 5.681, 0.0], [-0.05032, -0.071518, 8.04653]], "positions": [[1.092285, 1.629753, 7.509268], [3.882857, 1.059735, 0.449432], [1.747823, 4.549747, 7.597098], [4.538395, 3.97973, 0.537262], [0.725748, 0.180765, 2.003797], [2.137935, 3.163799, 1.959954], [1.024384, 1.679188, 4.58255], [3.889416, 0.982798, 3.482172], [1.741264, 4.626685, 4.564358], [4.606296, 3.930295, 3.46398], [4.904932, -0.252283, 6.042733], [3.492745, 2.445684, 6.086576], [-0.0, -0.0, -0.0], [2.8405, 2.8405, -0.0], [-0.02516, -0.035759, 4.023265], [2.81534, 2.804741, 4.023265], [2.892567, -0.296783, 1.944493], [-0.085969, 2.603522, 1.983683], [2.738113, 0.225265, 6.102037], [0.035649, 3.00596, 6.062847]]}}], "superlattice": {"thicknesses_A": {"Ca₀.₅Pb₀.₅HfO₃": 22.4, "Y₀.₅Bi₀.₅Sc₀.₇₅Lu₀.₂₅O₃": 26.2}, "atoms_held": [1, 3, 6, 8, 11, 14, 17, 20, 23, 26, 29, 31, 34, 36, 39, 42, 45, 48, 51, 53, 56, 59, 63, 66, 70, 73, 76, 79, 82, 85, 89, 92, 95, 98, 102, 105, 108, 111, 115, 118], "structure_before_relaxing_A": {"symbols": ["O", "O", "O", "O", "O", "O", "O", "O", "O", "O", "O", "O", "O", "O", "O", "O", "O", "O", "O", "O", "O", "O", "O", "O", "O", "O", "O", "O", "O", "O", "O", "O", "O", "Hf", "Hf", "Hf", "Hf", "Hf", "Hf", "Hf", "Hf", "Hf", "Hf", "Hf", "Ca", "Ca", "Ca", "Pb", "Pb", "Pb", "Ca", "Ca", "Pb", "Pb", "Pb", "O", "O", "O", "O", "O", "O", "O", "O", "O", "O", "O", "O", "O", "O", "O", "O", "O", "O", "O", "O", "O", "O", "O", "O", "O", "O", "O", "O", "O", "O", "O", "O", "O", "O", "O", "O", "O", "O", "O", "Sc", "Sc", "Sc", "Sc", "Sc", "Sc", "Sc", "Sc", "Sc", "Sc", "Lu", "Lu", "Lu", "Y", "Y", "Y", "Bi", "Bi", "Bi", "Y", "Y", "Y", "Y", "Bi", "Bi", "Bi"], "cell": [[5.681, 0.0, 0.0], [0.0, 5.681, 0.0], [-0.16354, -0.232434, 48.578677]], "positions": [[1.02922, 1.414514, 48.262205], [1.19276, 1.646947, 7.838966], [1.19276, 1.646947, 15.994404], [3.972857, 1.136549, 8.547994], [3.972857, 1.136549, 16.703432], [1.544603, 4.312018, 48.186121], [1.708143, 4.544451, 7.762882], [1.708143, 4.544451, 15.91832], [4.48824, 4.034053, 8.47191], [4.48824, 4.034053, 16.627348], [0.517671, -0.002242, 2.03886], [0.517671, -0.002242, 10.194298], [0.517671, -0.002242, 18.349736], [2.437692, 3.070713, 2.03886], [2.437692, 3.070713, 10.194298], [2.437692, 3.070713, 18.349736], [1.19276, 1.646947, 4.394191], [1.19276, 1.646947, 12.549629], [1.19276, 1.646947, 20.705067], [3.972857, 1.136549, 3.685163], [3.972857, 1.136549, 11.840601], [3.972857, 1.136549, 19.996039], [1.708143, 4.544451, 4.470275], [1.708143, 4.544451, 12.625713], [1.708143, 4.544451, 20.781151], [4.48824, 4.034053, 3.761247], [4.48824, 4.034053, 11.916685], [4.48824, 4.034053, 20.072123], [5.163329, 0.002242, 6.116579], [5.163329, 0.002242, 14.272017], [3.243308, 2.610287, 6.116579], [3.243308, 2.610287, 14.272017], [3.243308, 2.610287, 22.427455], [-0.0, -0.0, -0.0], [-0.0, -0.0, 8.155438], [-0.0, -0.0, 16.310876], [2.8405, 2.8405, 8.155438], [2.8405, 2.8405, 16.310876], [-0.0, -0.0, 4.077719], [-0.0, -0.0, 12.233157], [-0.0, -0.0, 20.388595], [2.8405, 2.8405, 4.077719], [2.8405, 2.8405, 12.233157], [2.8405, 2.8405, 20.388595], [2.873451, 5.473426, 2.03886], [2.873451, 5.473426, 10.194298], [2.873451, 5.473426, 18.349736], [5.639271, 2.714184, 2.03886], [5.639271, 2.714184, 10.194298], [-0.041729, 2.714184, 18.349736], [2.807549, 0.207574, 6.116579], [2.807549, 0.207574, 14.272017], [0.041729, 2.966816, 6.116579], [0.041729, 2.966816, 14.272017], [0.041729, 2.966816, 22.427455], [1.130025, 1.683391, 23.901825], [1.079705, 1.611873, 31.948355], [1.029385, 1.540355, 39.994885], [3.870277, 1.041855, 24.888519], [3.819957, 0.970337, 32.935049], [3.769637, 0.898819, 40.981579], [3.882857, 1.059735, 0.449432], [1.785563, 4.603385, 23.989655], [1.735243, 4.531867, 32.036185], [1.684923, 4.460349, 40.082715], [4.525815, 3.96185, 24.976349], [4.475495, 3.890332, 33.022879], [4.425175, 3.818814, 41.069409], [4.538395, 3.97973, 0.537262], [0.713168, 0.162885, 26.442884], [0.662848, 0.091367, 34.489414], [0.612528, 0.019849, 42.535944], [2.125355, 3.145919, 26.399041], [2.075035, 3.074401, 34.445571], [2.024715, 3.002883, 42.492101], [1.011804, 1.661308, 29.021637], [0.961484, 1.58979, 37.068167], [0.911164, 1.518272, 45.114697], [3.876836, 0.964918, 27.921259], [3.826516, 0.8934, 35.967789], [3.776196, 0.821882, 44.014319], [1.728684, 4.608805, 29.003445], [1.678364, 4.537287, 37.049975], [1.628044, 4.465769, 45.096505], [4.593716, 3.912415, 27.903067], [4.543396, 3.840897, 35.949597], [4.493076, 3.769379, 43.996127], [4.942672, 5.482355, 22.43529], [4.892352, 5.410837, 30.48182], [4.842032, 5.339319, 38.52835], [4.791712, 5.267801, 46.57488], [3.480165, 2.427804, 30.525663], [3.429845, 2.356286, 38.572193], [3.379525, 2.284768, 46.618723], [-0.01258, -0.01788, 24.439087], [-0.0629, -0.089398, 32.485617], [-0.11322, -0.160916, 40.532147], [2.82792, 2.82262, 24.439087], [2.7776, 2.751102, 32.485617], [2.72728, 2.679584, 40.532147], [2.8405, 2.8405, 0.0], [-0.03774, -0.053639, 28.462352], [-0.08806, -0.125157, 36.508882], [-0.13838, -0.196675, 44.555412], [2.80276, 2.786861, 28.462352], [2.75244, 2.715343, 36.508882], [2.70212, 2.643825, 44.555412], [2.879987, 5.366337, 26.38358], [2.829667, 5.294819, 34.43011], [2.779347, 5.223301, 42.47664], [5.582451, 2.585642, 26.42277], [5.532131, 2.514124, 34.4693], [5.481811, 2.442606, 42.51583], [2.775853, 0.278903, 22.494594], [2.725533, 0.207385, 30.541124], [2.675213, 0.135867, 38.587654], [2.624893, 0.064349, 46.634184], [0.023069, 2.98808, 30.501934], [-0.027251, 2.916562, 38.548464], [-0.077571, 2.845044, 46.594994]]}, "structure_after_relaxing_A": {"symbols": ["O", "O", "O", "O", "O", "O", "O", "O", "O", "O", "O", "O", "O", "O", "O", "O", "O", "O", "O", "O", "O", "O", "O", "O", "O", "O", "O", "O", "O", "O", "O", "O", "O", "Hf", "Hf", "Hf", "Hf", "Hf", "Hf", "Hf", "Hf", "Hf", "Hf", "Hf", "Ca", "Ca", "Ca", "Pb", "Pb", "Pb", "Ca", "Ca", "Pb", "Pb", "Pb", "O", "O", "O", "O", "O", "O", "O", "O", "O", "O", "O", "O", "O", "O", "O", "O", "O", "O", "O", "O", "O", "O", "O", "O", "O", "O", "O", "O", "O", "O", "O", "O", "O", "O", "O", "O", "O", "O", "O", "Sc", "Sc", "Sc", "Sc", "Sc", "Sc", "Sc", "Sc", "Sc", "Sc", "Lu", "Lu", "Lu", "Y", "Y", "Y", "Bi", "Bi", "Bi", "Y", "Y", "Y", "Y", "Bi", "Bi", "Bi"], "cell": [[5.681, 0.0, 0.0], [0.0, 5.681, 0.0], [-0.16354, -0.232434, 48.578677]], "positions": [[0.972259, 1.411521, 48.068492], [1.19276, 1.646947, 7.838966], [1.200044, 1.64245, 15.990055], [3.972857, 1.136549, 8.547994], [3.982246, 1.144404, 16.707737], [1.519297, 4.32167, 48.098945], [1.708143, 4.544451, 7.762882], [1.709455, 4.543535, 15.915921], [4.48824, 4.034053, 8.47191], [4.486511, 4.038388, 16.636121], [0.489096, -0.012987, 2.024442], [0.517671, -0.002242, 10.194298], [0.534374, -0.002371, 18.357118], [2.431818, 3.087066, 2.05215], [2.437692, 3.070713, 10.194298], [2.420129, 3.075243, 18.352903], [1.196606, 1.637703, 4.398204], [1.19276, 1.646947, 12.549629], [1.244943, 1.610252, 20.78753], [3.954878, 1.116502, 3.714206], [3.972857, 1.136549, 11.840601], [3.99304, 1.159011, 19.976577], [1.710684, 4.550861, 4.457439], [1.708143, 4.544451, 12.625713], [1.76401, 4.597978, 20.854337], [4.508283, 4.015325, 3.76612], [4.48824, 4.034053, 11.916685], [4.490773, 4.048838, 20.000467], [5.162264, -0.00558, 6.117471], [5.163329, 0.002242, 14.272017], [3.244261, 2.618134, 6.12013], [3.243308, 2.610287, 14.272017], [3.310356, 2.5577, 22.382665], [-0.08464, 0.008901, 0.013026], [0.0, 0.0, 8.155438], [0.007836, -0.000446, 16.31739], [2.8405, 2.8405, 8.155438], [2.838374, 2.841641, 16.312747], [-0.011523, 0.006227, 4.086261], [0.0, 0.0, 12.233157], [-0.014834, 0.003207, 20.404754], [2.840266, 2.836213, 4.070002], [2.8405, 2.8405, 12.233157], [2.855177, 2.867559, 20.392545], [2.825045, 5.462982, 2.094095], [2.873451, 5.473426, 10.194298], [2.88728, 5.480084, 18.34721], [5.668098, 2.75134, 2.045178], [5.639271, 2.714184, 10.194298], [-0.052082, 2.711388, 18.33396], [2.802494, 0.213337, 6.110832], [2.807549, 0.207574, 14.272017], [0.038037, 2.97226, 6.117965], [0.041729, 2.966816, 14.272017], [0.055423, 2.971378, 22.498006], [1.238429, 1.587707, 23.957226], [1.079705, 1.611873, 31.948355], [1.03208, 1.535868, 39.990672], [3.929546, 1.055403, 24.818433], [3.819957, 0.970337, 32.935049], [3.776266, 0.899649, 40.980289], [3.843664, 0.993, 0.369664], [1.838448, 4.61661, 23.992423], [1.735243, 4.531867, 32.036185], [1.684009, 4.456639, 40.079264], [4.543125, 3.962858, 24.954328], [4.475495, 3.890332, 33.022879], [4.419219, 3.823267, 41.076437], [4.598767, 3.916311, 0.275687], [0.728004, 0.140899, 26.445393], [0.662848, 0.091367, 34.489414], [0.625944, 0.015733, 42.531661], [2.135529, 3.156989, 26.384813], [2.075035, 3.074401, 34.445571], [2.026991, 2.99692, 42.491826], [1.01994, 1.654673, 29.016498], [0.961484, 1.58979, 37.068167], [0.962152, 1.464683, 45.16004], [3.890464, 0.97621, 27.874913], [3.826516, 0.8934, 35.967789], [3.818955, 0.837307, 43.981857], [1.712947, 4.591561, 29.02726], [1.678364, 4.537287, 37.049975], [1.643477, 4.457985, 45.084121], [4.593335, 3.916666, 27.882872], [4.543396, 3.840897, 35.949597], [4.501219, 3.764895, 44.007232], [5.013275, 5.632541, 22.383595], [4.886594, 5.409446, 30.476152], [4.842032, 5.339319, 38.52835], [4.797906, 5.289927, 46.572809], [3.478982, 2.425486, 30.518141], [3.429845, 2.356286, 38.572193], [3.355937, 2.265934, 46.618465], [0.048068, -0.032446, 24.45151], [-0.0629, -0.089398, 32.485617], [-0.109211, -0.161097, 40.527681], [2.819894, 2.825176, 24.42009], [2.7776, 2.751102, 32.485617], [2.72228, 2.67689, 40.533854], [2.866416, 2.841378, 0.036225], [-0.03247, -0.055681, 28.454323], [-0.08806, -0.125157, 36.508882], [-0.10995, -0.198099, 44.52773], [2.805051, 2.790866, 28.449565], [2.75244, 2.715343, 36.508882], [2.698768, 2.630287, 44.557418], [2.906513, 5.376675, 26.324858], [2.829667, 5.294819, 34.43011], [2.793312, 5.215349, 42.478605], [5.583905, 2.585522, 26.411611], [5.532131, 2.514124, 34.4693], [5.467355, 2.43997, 42.512478], [2.784541, 0.304767, 22.508991], [2.719359, 0.207925, 30.543524], [2.675213, 0.135867, 38.587654], [2.580289, 0.06769, 46.645331], [0.029329, 2.990714, 30.49334], [-0.027251, 2.916562, 38.548464], [-0.104398, 2.843011, 46.61406]]}}, "run_times": ["r²SCAN relaxation of a strained layer in the DFT code, 4 runs (20 atoms): 60 to 151 s each on 16 vCPUs (AMD EPYC, Intel Xeon).", "r²SCAN bands and permittivity of a strained layer in the DFT code, 2 runs (20 atoms): 192 to 273 s each on 16 vCPUs (Intel Xeon).", "r²SCAN, HSE06, dielectric-dependent hybrid and spin–orbit levels of a strained layer in the DFT code, 2 runs (20 atoms): 396 to 459 s each on 16 vCPUs (Intel Xeon).", "r²SCAN relaxation of the superlattice (120 atoms): 411 s on 16 vCPUs (Intel Xeon)."]}